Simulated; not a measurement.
{"formula": "BiInS3", "space_group": "Ama2", "property": "large polarons", "method": {"name": "r²SCAN+rVV10, by Fröhlich's model and Feynman's solution of it, from the band masses, the Born charges and the vibrations at Γ, with the response to a field in r²SCAN", "program": "dft", "known_error": "In our tests on six simple semiconductors and halides, the electrons' coupling lay within 20% of the value that follows from measurements in five (listed by Devreese, arXiv:cond-mat/0004497) and was half of it in CuCl (whose measured phonon we took from memory), and holes, edges of d or f bands and compounds of Pb, Bi or Po weren't tested."}, "notes": ["Spin–orbit coupling is left out. Where an edge is made of the levels of Bi or In, other than s levels, it can change that carrier's mass severalfold, and the other values change with the mass.", "Masses are in electron masses, at the polar phonons' energy from each band edge, and α is the Fröhlich coupling. The model leaves out short-range forces, which can trap a carrier whatever its α.", "Here k is in the reciprocal vectors of the cell that is given."], "caution": "Some of these results are doubtful; see the notes after them.", "values": {"electron_frohlich_coupling": 0.982, "electron_polaron_binding_meV": 30, "electron_polaron_mass_m_e": 0.43, "hole_frohlich_coupling": null, "hole_polaron_binding_meV": null, "hole_polaron_mass_m_e": null, "mean_longitudinal_polar_phonon_meV": 30}, "structure": {"cell": {"a": 3.812, "b": 19.267, "c": 6.848}, "sites": [["Bi", "4b", 0.25, 0.1553, 0], ["In", "4b", 0.25, 0.3554, 0.0147], ["S", "4b", 0.25, 0.0829, 0.3372], ["S", "4b", 0.25, 0.2345, 0.6322], ["S", "4b", 0.25, 0.4224, 0.3378]], "relaxed_in": "r²SCAN+rVV10", "starting_structure": "a calculated one from the Alexandria database"}, "ground_state": {"method": "r²SCAN+rVV10", "program": "dft", "energy_above_hull_meV_per_atom": 69, "magnetic_order": "none"}, "notes_on_the_results": {"notes": ["ε∞ is 8.02 and ε₀ is 21.4, and 1/ε∞ − 1/ε₀, as a mean over directions, is 0.0737. The longitudinal polar modes that screen most lie between 20 and 37 meV.", "Electrons, at Γ: the conductivity mass is 0.35, and α uses ⟨√m⟩² = 0.38. Summed over the polar modes, α is 0.98, and with a mean phonon of 30 meV the length √(ħ/2mω) is 18.2 Å. The polaron is bound by 30.1 meV, and its mass is 0.43. With the band's anisotropy, the coupling is taken to add to the polaron's mass as α = 1.10 would in a round band. By direction and band, the masses run from about 0.22 to 0.87 or more, so one mass stands for them only roughly.", "Holes, at a point near k = (0.15, 0, 0): the conductivity mass is 0.92, and α uses ⟨√m⟩² = 0.99. Summed over the polar modes, α is 1.58, and with a mean phonon of 30 meV the length √(ħ/2mω) is 11.3 Å. The polaron is bound by 48.5 meV, and its mass is 1.3. By direction and band, the masses run from about 0.57 to 1.9 or more, so one mass stands for them only roughly. None of these numbers for the holes counts as a value, since in r²SCAN+rVV10 another valley at a point near k = (0.11, 0, 0.27), or a flat stretch of the band, lies within 0.05 eV of their edge, and the model leaves that out.", "The lowest vibration at Γ, at 19 cm⁻¹, is too near zero to tell whether the crystal would distort.", "In this method a strain lowers the structure's energy, so it is mechanically unstable, and these values are for it undistorted.", "With so narrow a calculated gap, ε∞ and a light band's mass can be far off, and the polarons' values with them.", "The remaining notes are on the crystal's structure and ground state.", "The crystal lies 69 meV per atom above another structure of this formula, one built by analogy with a form of InSbS₃, in space group Pnma.", "Spin–orbit coupling narrows the gap in r²SCAN+rVV10 little, if at all. In our tests on such compounds of Pb, Bi or Po, that gap was typically 20 to 30% narrower than HSE06's, which may itself be too wide."]}, "run_times": {"this_property": ["r²SCAN+rVV10 finite-difference Γ-point phonons with their ground state (10 atoms, 60 k-points): 53 s on 16 vCPUs (AMD EPYC).", "r²SCAN DFPT permittivity and Born charges with their ground state (10 atoms, 60 k-points, further k-points of its own for the field's response): 34 s on 16 vCPUs (AMD EPYC).", "r²SCAN+rVV10 single point with band energies, 2 runs (10 atoms, 36 k-points): 8 s (bands at 56 k-points) and 12 s (bands at 99 k-points) on 16 vCPUs (AMD EPYC).", "r²SCAN+rVV10 single point with band energies, 4 runs (10 atoms, 36 k-points): from 8 s (bands at 1 k-point) to 14 s (bands at 17 k-points) on 4 vCPUs, summing to 43 s.", "Together these used 31 vCPU-minutes."]}}